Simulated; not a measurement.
{"title": "Cl* + H* → HCl(g), at neighbouring atoms of two dimers in one row (Si–Cl and Si–H) on otherwise H-covered Si(001)-2×1, strained by −1.5% in its plane", "sort": "recombinative desorption", "process": "epitaxy on Si from the vapour, or its doping, pretreatment or contamination", "equation": "Cl* + H* → HCl(g)", "surface": "H-covered Si(001)-2×1, strained by −1.5% in its plane: rows of dimers, eight to a cell. Each dangling bond bears H, except at the reacting site. The site is neighbouring atoms of two dimers in one row (Si and Si), of which the first bears Cl and the second H. In the equation, * marks a group on the surface.", "series": [{"series": "recombinative desorption, as the strain changes (reaction: Cl* + H* → HCl(g); crystal: Si; face: (001)-2×1; cover of the other sites: H; at neighbouring atoms of two dimers in one row (Si–Cl and Si–H))", "what_changes": "the strain", "here": "strained by −1.5% in its plane"}, {"series": "recombinative desorption, as the reaction changes (crystal: Si; face: (001)-2×1; cover of the other sites: H; site: neighbouring atoms of two dimers in one row; strain: strained by −1.5% in its plane)", "what_changes": "the reaction", "here": "Cl* + H* → HCl(g), at neighbouring atoms of two dimers in one row (Si–Cl and Si–H)"}, {"series": "recombinative desorption, as the site changes (reaction: Cl* + H* → HCl(g); crystal: Si; face: (001)-2×1; cover of the other sites: H; strain: strained by −1.5% in its plane)", "what_changes": "the site", "here": "at neighbouring atoms of two dimers in one row (Si–Cl and Si–H)"}, {"series": "recombinative desorption, as the cover of the other sites changes (reaction: Cl* + H* → HCl(g); crystal: Si; face: (001)-2×1; strain: strained by −1.5% in its plane; at neighbouring atoms of two dimers in one row (Si–Cl and Si–H))", "what_changes": "the cover of the other sites", "here": "H"}, {"series": "recombinative desorption, as the crystal changes (reaction: Cl* + H* → HCl(g); face: (001)-2×1; cover of the other sites: H; site: neighbouring atoms of two dimers in one row; strain: strained by −1.5% in its plane)", "what_changes": "the crystal", "here": "Si, at neighbouring atoms of two dimers in one row (Si–Cl and Si–H)"}], "method": {"slab": "The slab has 7 atomic layers, and was built, before its strain, at the bulk's r²SCAN+rVV10 lattice constants. Its lowest two layers are held, as is the underside's ending of H. The top's reconstruction and cover were chosen, and weren't tested against others. For this record DFT relaxed all but the 64 held atoms of the slab's 160 (Si₁₁₂H₄₇Cl), in a periodic cell of 15.14 by 15.14 Å at 90° (2.29 nm²) that is 22.5 Å high.", "dft": "Plane-wave PAW DFT in our DFT code, with a cutoff of 510 eV (around which the plane waves fade out), the single k-point (0.25, 0.25), Gaussian smearing of 0.02 eV and a dipole correction. Each gas is one molecule in a box, at the same cutoff. Structures were converged on r²SCAN+rVV10's own forces, to 0.03 eV/Å unless a doubt says otherwise, by our optimiser, in which a learned potential only chooses the next point. Each energy is then a single point with a search for lower electronic states, magnetic ones included. The values in HSE06-D3(BJ), rev-vdW-DF2, RPBE and ωB97M-V are such single points on r²SCAN+rVV10's structures, and not those methods' own minima or saddles. RPBE has no dispersion term, so can put a state that dispersion binds, as it does a large adsorbed molecule, far too high. The values on a finer k-mesh are single points on the same structures. VASP 6.6.1 repeated r²SCAN+rVV10's single points, with its own PAW datasets and a cutoff of 600 eV.", "search": "Paths were searched with the potential PET-MAD (PET-MAD-S 1.6, learned from r²SCAN without spin), with D3(BJ) added. From 1 choice of reacting atoms it relaxed 240 poses with the bonds half made, tried to climb from 1 of them to saddles, and drove the bonds from 78 other starts, and found 0 paths. A path, or another reaction altogether, may exist.", "zero_point_terms": "They are harmonic, from the vibrations of 11 atoms at and around the reacting bonds, with all the others held. Each is for r²SCAN+rVV10's own states, and needn't suit a method whose value is between others."}, "known_errors": ["This sort of step missed our check against measurements. Against 6 measured barriers to the desorption of H₂ from Si, Ge and diamond, and of HCl and HBr from Ge, with zero-point terms added and the lowest of our mechanisms for each, r²SCAN+rVV10 was off by 0.33 eV on average (15% of their mean size), and too high in 4. On the same structures the error was 0.34 eV (15%) in HSE06-D3(BJ), 0.43 eV (19%) in rev-vdW-DF2, 0.49 eV (21%) in RPBE. Of 8 differences over 0.3 eV between those cases, r²SCAN+rVV10 had the right sign in 8, and was off by 0.63 eV (39%) on average. Most of the references rest on desorption peaks with an assumed prefactor, and are uncertain by about 15%. The largest misses, on diamond, are each for one mechanism. ", "In 94 random steps of this kind, a second search with two to four times the tries found a path more than 0.1 eV lower, or one with no barrier, in 6, where barriers averaged 1.0 eV. Six slower ones hadn't ended, and neither search can find a mechanism that wasn't among its routes.", "On our structures, mostly of non-metals, VASP's single points repeated 133 of r²SCAN+rVV10's barriers to 0.008 eV on average (1% of their mean size), and 159 reaction energies to 0.012 eV (1%). A finer k-mesh moved such values by under 0.01 eV on average (under 1%), and by 0.17 eV at most.", "Energies are electronic ones, extrapolated to no smearing, with no zero-point, thermal or entropy terms and no spin–orbit coupling. They hold for this slab and coverage, and the slab's size wasn't varied for this case."], "reacting_bonds": {"where_the_product's_search_began": "the two groups join and leave", "bonds_to_form": ["Cl160–H159"], "bonds_to_break": ["Si15–H159"], "bonds_free_to_break_or_stay": ["Si11–Cl160"]}, "outcome": "No path for this step was found, so the barrier is unknown. One search ended thus: “The search with the potential found no path.” The product is the lowest that a separate search with the potential found, relaxed by DFT.", "values": [{"quantity": "barrier", "definition": "No path was found.", "eV": null}, {"quantity": "reaction energy", "definition": "The energy of the products apart less that of the surface before the step. It's negative where the step releases energy. The surface after is the lowest of 3 relaxed forms.", "eV": {"r²SCAN+rVV10": 3.18, "HSE06-D3(BJ)": 3.18, "rev-vdW-DF2": 3.12, "RPBE": 2.76, "ωB97M-V": 3.54, "r²SCAN+rVV10 on a finer k-mesh": 3.18, "r²SCAN+rVV10 in VASP": 3.19}, "agreement": "The slab's 4 methods with dispersion agree on the sign, and span 0.42 eV, or 13% of r²SCAN+rVV10's value. RPBE, without dispersion, has the same sign as r²SCAN+rVV10.", "zero_point_term_to_add_eV": {"r²SCAN+rVV10": -0.08}}], "states": {"about": "All of these are r²SCAN+rVV10's, unless a key names another method. An atom's number is its place in the cell, and a bonded neighbour is any atom within about 1.3 times the sum of the covalent radii, which at a saddle can be a mere contact. Energies count from the surface before the step, with any arriving gas far away. Stiff vibrations are the harmonic ones above 1300 cm⁻¹, of the atoms around the reacting bonds alone. Bader's charges are left out where their basins were doubtful, and on a slab with covalent bonds between like atoms, where their signs can mislead. Löwdin's are on another scale, and are too positive by the electrons that their orbitals miss, as their mean shows. Atoms' moments are Hirshfeld's. A slab's gap and edges are those of the whole thin slab at its k-points, surface states and underside included, so they aren't the material's own. Those points omit Γ, so they can overstate even the slab's gap, and serve only to compare states. Where a molecule has no bound empty level, its LUMO is a state of its box. The dipole is the whole cell's, and is positive where its positive end is on top.", "in_order": [{"state": "the surface before the step", "is": "a minimum", "energy_eV": 0.0, "lengths_Å": {"Cl160–H159": 3.82, "Si15–H159": 1.49, "Si11–Cl160": 2.08}, "stiff_vibrations_per_cm": [2161, 2165, 2169], "bonded_neighbours_Å": {"Si11": "Cl160 2.08, Si27 2.34, Si23 2.34, Si12 2.40", "Si15": "H159 1.49, Si27 2.34, Si31 2.34, Si16 2.40", "H159": "Si15 1.49", "Cl160": "Si11 2.08"}, "loewdin_charges_e": {"Si11": 0.37, "Si15": 0.15, "H159": -0.04, "Cl160": -0.25, "mean of all atoms": 0.04}, "gap_eV": {"r²SCAN+rVV10": 1.92, "HSE06-D3(BJ)": 2.4}, "band_edges_from_the_vacuum_eV": {"r²SCAN+rVV10": {"highest_filled": -5.39, "lowest_empty": -3.47}, "HSE06-D3(BJ)": {"highest_filled": -5.65, "lowest_empty": -3.25}}, "dipole_e_Å": 0.1}, {"state": "the surface after the step", "is": "a minimum", "stiff_vibrations_per_cm": [2160, 2162], "bonded_neighbours_Å": {"Si11": "Si23 2.33, Si27 2.33, Si12 2.39", "Si15": "Si31 2.33, Si27 2.33, Si16 2.39"}, "loewdin_charges_e": {"Si11": 0.03, "Si15": 0.03, "mean of all atoms": 0.04}, "moments_muB": {"cell": 0.0, "Si15": 0.57, "Si11": -0.57}, "gap_eV": {"r²SCAN+rVV10": 1.27, "HSE06-D3(BJ)": 1.59}, "band_edges_from_the_vacuum_eV": {"r²SCAN+rVV10": {"highest_filled": -5.16, "lowest_empty": -3.89}, "HSE06-D3(BJ)": {"highest_filled": -5.34, "lowest_empty": -3.75}}, "dipole_e_Å": 0.21}, {"state": "the leaving gas", "is": "a molecule of HCl", "lengths_Å": {"Cl160–H159": 1.28}, "stiff_vibrations_per_cm": [2975], "bonded_neighbours_Å": {"H159": "Cl160 1.28", "Cl160": "H159 1.28"}, "loewdin_charges_e": {"H159": 0.28, "Cl160": -0.19, "mean of all atoms": 0.05}, "homo_lumo_gap_eV": {"r²SCAN+rVV10": 7.77, "HSE06-D3(BJ)": 8.29}}]}, "structures": {"about": "Positions in Å of the reacting groups and the atoms that hold them, with the vacuum along +z. The slab is periodic in its plane, so two bonded atoms may be printed a cell apart. The minima and saddles are r²SCAN+rVV10's.", "the surface before the step": "Si11 8.27 7.57 15.05; Si12 10.67 7.57 15.09; Si15 8.26 11.36 15.10; Si16 10.67 11.36 15.10; Si23 7.67 5.67 13.84; Si27 7.67 9.48 13.84; Si31 7.67 13.25 13.85; H159 7.70 11.35 16.48; Cl160 7.47 7.57 16.98", "the surface after the step": "Si11 8.28 7.56 15.05; Si12 10.67 7.57 15.10; Si15 8.28 11.37 15.05; Si16 10.67 11.36 15.10; Si23 7.67 5.67 13.85; Si27 7.64 9.46 13.88; Si31 7.67 13.26 13.85"}, "run_times": ["relaxations with the learned potential PET-MAD and D3(BJ) (160 atoms): 33 s on 8 vCPUs (AMD EPYC).", "search for the step's paths with the learned potential PET-MAD and D3(BJ), 2 runs (160 atoms): 4,845 to 9,895 s each on 16 vCPUs (AMD EPYC).", "search for the lowest product with the learned potential PET-MAD and D3(BJ) (160 atoms): 105 s on 16 vCPUs (Intel Xeon).", "r²SCAN+rVV10 relaxation in our DFT code, with the learned potential PET-MAD choosing the steps, 5 runs (158 to 160 atoms): 63 to 180 s each on 16 vCPUs (AMD EPYC, Intel Xeon).", "r²SCAN+rVV10 single point in our DFT code, with a search for lower electronic states, 5 runs (158 to 160 atoms): 143 to 446 s each on 16 vCPUs (AMD EPYC).", "r²SCAN+rVV10 relaxation of a molecule in our DFT code, with the learned potential PET-MAD choosing the steps (2 atoms): 27 s on 8 vCPUs (AMD EPYC).", "r²SCAN+rVV10 single point of a molecule in our DFT code, with a search for lower electronic states, 2 runs (2 atoms): 20 to 25 s each on 8 vCPUs (AMD EPYC).", "rev-vdW-DF2 single point of a molecule in our DFT code, with a search for lower electronic states (2 atoms): 17 s on 8 vCPUs (AMD EPYC).", "RPBE single point of a molecule in our DFT code, with a search for lower electronic states (2 atoms): 9 s on 8 vCPUs (Intel Xeon).", "HSE06-D3(BJ) single point of a molecule in our DFT code, with a search for lower electronic states (2 atoms): 16 s on 8 vCPUs (AMD EPYC).", "ωB97M-V single point of a molecule in our DFT code, with a search for lower electronic states (2 atoms): 51 s on 8 vCPUs (Intel Xeon).", "rev-vdW-DF2 single point in our DFT code, with a search for lower electronic states, 2 runs (158 to 160 atoms): 92 to 172 s each on 16 vCPUs (AMD EPYC, Intel Xeon).", "RPBE single point in our DFT code, with a search for lower electronic states, 2 runs (158 to 160 atoms): 58 to 113 s each on 16 vCPUs (AMD EPYC).", "HSE06-D3(BJ) single point in our DFT code, with a search for lower electronic states, 2 runs (158 to 160 atoms): 19 to 22 s each on one H200.", "ωB97M-V single point in our DFT code, with a search for lower electronic states, 2 runs (158 to 160 atoms): 55 to 67 s each on one H200.", "r²SCAN+rVV10 single point in our DFT code, with a search for lower electronic states, 2 runs (158 to 160 atoms): 167 to 508 s each on 32 vCPUs (AMD EPYC, Intel Xeon).", "r²SCAN+rVV10 force constants by finite differences in our DFT code, 2 runs (158 to 160 atoms): 823 to 2,096 s each on 16 vCPUs (AMD EPYC).", "r²SCAN+rVV10 force constants by finite differences in our DFT code (2 atoms): 36 s on 8 vCPUs (AMD EPYC)."]}